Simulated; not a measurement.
{"formula": "ScNbO4", "space_group": "C2/m", "property": "barrier to an ion's migration", "of": {"ion": "O", "charge": -2, "mechanism": "vacancy", "path": "the easiest"}, "method": {"name": "HSE06 in a supercell, on paths from nudged elastic bands in the learned potential PET-MAD", "program": "The DFT code, with UPET 0.3.1 and ASE 3.30 for the paths", "known_error": "In our tests on 21 barriers of charged defects in insulators, nearly all of them vacancies, HSE06 missed the measured one by 0.16 eV on average and was too low in 17, where r²SCAN missed by 0.13 eV."}, "notes": ["The barrier is the least energy, above the lowest form of one isolated vacancy, at which the hops that were found join into an endless path. The energy to make the vacancy, its binding to other defects, and zero-point motion are left out.", "The supercell has 72 atoms and repeats every 9.8 Å, with the crystal's lattice held. The vacancy is made by removing O²⁻, against a uniform background charge, so no polaron goes with it. The lattice is r²SCAN's, and HSE06's own could give another barrier. The potential has no notion of charge, so its own energies may be those of another charge.", "The potential's own figures come from structures that the learned potential PET-MAD relaxed and DFT didn't. The potential was trained on r²SCAN, and has no notion of charge.", "HSE06 samples the supercell's whole zone with one special k-point.", "Within one search, any second potential only recalculates the energies, with no atom moved, and its figures aren't given here.", "An element's sites are numbered in the order in which the structure lists them.", "The search follows a limited number of forms and hops, and can miss a lower path.", "Fixed settings of the search for hops, unless a run says otherwise: BFGS relaxes the defect's forms to 0.015 eV/Å or for 150 steps, whichever comes first. Each hop is first relaxed halfway along, in up to 5 of the roomiest ways past the atoms in between. Only hops that may bear on a barrier, and a few more, get a band, by one of those ways. Another way gets one only if its middle lies below that band's top, so a lower way can be missed. A band starts with 5 to 9 images between its ends, and has springs of 1 eV/Å² and the improved tangent. FIRE moves it to 0.3 eV/Å or for 25 steps, and then, with its top image climbing and looser limits for the others, to 0.04 eV/Å or for 80 steps. A band that passes a resting place is split there. A top image that hasn't settled is then moved on its own, by BFGS. A hop is given up if its ends relax to other places, if over 0.12 eV/Å is left on its top image, or if an atom jumps over 2.2 Å between images. In a larger cell BFGS relaxes each form and saddle to 0.01 eV/Å or for 110 steps, with a saddle kept from moving along its unstable mode, or along its band if none is found. It counts as lost there if its fastest atom's distance to one of its 4 nearest neighbours changes by over 0.3 Å. Any band still running 120 minutes into the search is stopped, and so is any relaxation at 180 minutes.", "Fixed settings of the denser bands in PET-MAD: up to 12 hops that still have no saddle, and may decide the easiest path or the barrier that was asked for, get such bands from two starts, and keep the lower. Those have 7 to 35 images between their ends, whatever number the run has set, and springs of 5 eV/Å². FIRE moves them whole for up to 250 steps, and only then do their top images climb, by BFGS. They are given up 220 minutes into the search, and in this potential the search's other two limits on time are 180 minutes longer than usual.", "Fixed settings of DFT's correction of a hop: it takes up to 10 quasi-Newton steps, which start from the potential's force constants and move no atom over 0.2 Å. They end once the next is predicted to change the energy by under 0.02 eV, or 0.06 after the last that is allowed, and that change is added. A saddle whose first forces reach 0.15 eV/Å (rms) is also tested by a step off it, if any step is left. HSE06 takes its own such steps after the semilocal functional's, from that one's geometry and force constants wherever it has settled the cell.", "The remaining notes are on the crystal's structure and ground state.", "In a wide-gap oxide of Ti, V, Nb, Ta, Mo or W, the gap in r²SCAN is typically 0 to 15% below the measured edge of absorption, by our tests."], "caution": "Some of these results are doubtful; see the notes after them.", "structure": {"cell": {"a": 12.87, "b": 3.901, "c": 6.855, "beta": 107.11}, "sites": [["Sc", "4i", 0.1982, 0, 0.3022], ["Nb", "4i", 0.1015, 0, 0.7195], ["O", "4i", 0.0517, 0, 0.3658], ["O", "4i", 0.1358, 0, 0.9945], ["O", "4i", 0.25, 0, 0.6445], ["O", "4i", 0.3698, 0, 0.3013]], "relaxed_in": "r²SCAN", "starting_structure": "a calculated one from the Open Quantum Materials Database"}, "values": {"barrier_eV": 0.69, "path_crosses_the_crystal": "along b", "hops_calculated_in_DFT": [{"between": "O2 and O4", "length_Å": 2.8, "saddle_above_the_lowest_form_eV": 0.69}, {"between": "O4 and O3", "length_Å": 2.58, "saddle_above_the_lowest_form_eV": 0.9}], "energy_above_the_lowest_form_eV": {"O2": 0.0, "O4": 0.32}, "neighbours_of_the_moving_ion": {"at_the_limiting_saddle": "1 Nb at 1.75 Å", "nearest_other_atom_there": "O at 2.72 Å", "nearest_Nb_there_had_they_not_moved": "1.48 Å", "nearest_Nb_when_it_is_on_its_lattice_site": "2 at 2.00 Å"}, "by_the_learned_potential_alone": {"barrier_without_size_correction_eV": null, "energies_along_the_limiting_hop_without_size_correction_eV": [0.0, 0.21, 0.59, 0.8, 0.69, 0.4, 0.31], "limiting_hop_bows_by_Å": 0.2}}, "ground_state": {"method": "r²SCAN", "program": "dft", "energy_above_hull_meV_per_atom": 21, "magnetic_order": "none"}, "notes_on_the_results": {"notes": ["As the potential relaxes it in this supercell, without DFT, the vacancy is lowest at O2. It is 0.30 eV higher at O4, 0.63 eV higher at O1 and 0.76 eV higher at O3.", "The barrier isn't corrected for the strain between the defect and its periodic copies, which is often worth 0.1 eV. The potential's correction, from a cell of 288 atoms (15.8 Å), wasn't applied, since its energies shift there against each other by up to 0.35 eV, which is more than strain would explain, so the cell's size may matter more than usual. With the larger cell's energies, the potential's own barrier would go from 0.80 to 0.66 eV. No elastic band was run there, and its forms and saddles were only relaxed again, so one of them may have turned into another. By a sum over point charges, the charge's interaction with its copies makes the barrier too high by about 0.5 eV divided by the static permittivity, which wasn't calculated.", "For comparison, r²SCAN by the DFT code puts the limiting saddle 0.71 eV above the same form of the vacancy, in the same supercell, where HSE06 has 0.69.", "On the vacancy as r²SCAN had relaxed it, HSE06 found forces of 0.29 eV/Å (rms), and took 1 step, which moved atoms by up to 0.06 Å. On the saddle as r²SCAN had relaxed it, HSE06 found forces of 0.30 eV/Å (rms), and took 1 step, which moved atoms by up to 0.07 Å.", "Of 26 candidate hops, the potential has a finished band for 18. With no correction for the cell's size, it has the limiting hop's top at 0.80 eV. The lowest hops that this calculation left to the potential are one from O1 to O1, of 2.57 Å in the ac plane, with its top at 0.97 eV; one from O2 to O1, of 2.90 Å along [102], at 1.48 eV; one from O4 to O1, of 2.98 Å, at 1.76 eV. Those with no finished band include one from O2 to O2, of 3.52 Å along a, whose roughly relaxed middle lies at 2.69 eV.", "HSE06's barrier was sought only for the easiest path. In the semilocal functional, the easiest path takes 0.71 eV, and joining hops into one network in all three directions takes 2.66 eV, by a calculation that rests partly on structures which only the potential relaxed.", "The potential's own barrier has no value, since the vacancy's forms shift against each other by 0.27 eV between supercells of 72 and 288 atoms. Taken as they stand, its energies give 0.80 eV in this supercell.", "The remaining notes are on the crystal's structure and ground state.", "The crystal lies 21 meV per atom above another structure of this formula, one from the Materials Project in space group P2/c."]}, "run_times": {"this_property": ["HSE06 single point, 11 runs: from 8 s (12 atoms, 30 k-points) to 52 s (71 atoms, 1 k-point, charged cell) on 16 vCPUs (AMD EPYC), summing to 7.5 min.", "r²SCAN single point, 11 runs: from 5 s (12 atoms, 30 k-points) to 21 s (71 atoms, 1 k-point, charged cell) on 4 vCPUs (AMD EPYC), summing to 3.1 min.", "The learned potential PET-MAD, relaxations and nudged elastic bands for a vacancy's hops, then single points of the smaller cell in PET-OMat (71 atoms, at least 18 paths, minima and saddles relaxed again with 287 atoms): 2.6 h on 16 vCPUs (AMD EPYC).", "The learned potential PET-MAD, finite-difference Hessian to precondition DFT's steps, 4 runs (71 atoms): 86 to 89 s each on 4 vCPUs (AMD EPYC), summing to 5.8 min.", "Together these used 44 vCPU-hours."]}}